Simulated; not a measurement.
{"formula": "Ge3Sb4O12", "space_group": "I-43d", "property": "Bader charges", "method": {"name": "r²SCAN, with Bader's analysis of the density", "program": "our DFT code", "known_error": "In our tests on over 100 crystals, our DFT code's and VASP's mean charges of an element differed by 0.01 e in the median, and by about 0.3 e at most, in perchlorates, where our DFT code's match a calculation with all the electrons."}, "notes": ["A Bader charge is not an oxidation state: in a salt it's usually smaller, and in an alloy it also counts how the atoms share the space.", "Our own script averages the atoms' charges, and gives any maximum of the density on a bond between two like atoms of a non-metal or metalloid to those atoms.", "The values leave out spin–orbit coupling.", "The remaining notes are on the crystal's structure and ground state.", "The gap in r²SCAN is typically 20 to 30% too narrow, by our tests."], "structure": {"cell": {"a": 10.553}, "sites": [["Ge", "12a", 0.375, 0, 0.25], ["Sb", "16c", 0.0979, 0.0979, 0.0979], ["O", "48e", 0.0337, 0.1189, 0.6786]], "relaxed_in": "r²SCAN", "starting_structure": "a calculated one from the Materials Project"}, "values": {"mean_charges_e": {"Ge": 2.51, "Sb": 2.06, "O": -1.31}, "mean_basin_volumes_Å3": {"Ge": 8.0, "Sb": 19.5, "O": 15.7}}, "ground_state": {"method": "r²SCAN", "program": "our DFT code", "energy_above_hull_meV_per_atom": 8, "magnetic_order": "none"}, "run_times": {"this_property": ["Our DFT code, r²SCAN single point with Bader charges (38 atoms, 4×4×4 k-mesh): 60 s on 4 vCPUs (AMD EPYC)."]}}